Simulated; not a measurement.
{"formula": "Zr2CoP", "space_group": "P2_1/m", "property": "vacancy", "of": {"defect": "Zr vacancy", "charge": 0}, "method": {"name": "r²SCAN supercell, relaxed in a fixed cell", "program": "dft", "known_error": "In 25 pure metals the vacancy's energy was 0.3 eV from the measured one on average and up to 1.1 eV off; no alloy or metallic compound was checked, and of magnetic compounds only two oxides, whose O vacancies were 0.3 and 0.9 eV too high."}, "notes": ["An element's sites are numbered in the order in which the structure lists them.", "The remaining notes are on the crystal's structure and ground state.", "r²SCAN puts the magnetic metals Cr, Fe and Co too low in energy beside many of their compounds, so one that has been made can seem unstable, most of all where that element is among its competing phases."], "caution": "Some of these results are doubtful; see the notes after them.", "structure": {"cell": {"a": 5.245, "b": 3.634, "c": 7.455, "beta": 109.98}, "sites": [["Zr", "2e", 0.2051, 0.25, 0.42], ["Zr", "2e", 0.7247, 0.25, 0.936], ["Co", "2e", 0.1414, 0.25, 0.7889], ["P", "2e", 0.6408, 0.25, 0.2888]], "relaxed_in": "r²SCAN", "starting_structure": "a calculated one from the Materials Project"}, "values": {"formation_energy_with_its_atom_put_in_its_element_eV": null, "element_as": null, "change_of_net_moment_muB": null}, "ground_state": {"method": "r²SCAN", "program": "dft", "energy_above_hull_meV_per_atom": 12, "magnetic_order": "antiferromagnetic"}, "notes_on_the_results": {"notes": ["Those differ slightly, which adds to the error of any difference between the runs, and can by itself fail a check.", "Its energy isn't settled. It changes the moments of atoms over 5.0 Å away by up to 0.5 μB, so the supercell has left the crystal's magnetic state. In a supercell of 64 atoms that repeats every 10.4 Å, the calculation gave 3.67 eV for the vacancy on Zr1, against ω-Zr (space group P6/mmm, lower in r²SCAN than its usual form). The cell's net moment changed by 1.76 μB. A lone vacancy's energy in this crystal may be very different, so nothing here counts as a value. A learned potential (PET-OMat) gave DFT its first guess.", "The remaining notes are on the crystal's structure and ground state.", "DFT often gives a metal weak moments that the real one lacks, so this one's may not be real."]}, "run_times": {"this_property": ["The learned potential PET-OMat, relaxations of a supercell with a vacancy (63 atoms, 2 defect positions): 31 s on 16 vCPUs (AMD EPYC).", "r²SCAN relaxation in a fixed cell, 3 runs (18 k-points, spin-polarised): from 3.0 min (64 atoms, 4 steps) to 4.7 min (63 atoms, 5 steps) on 16 vCPUs (AMD EPYC), summing to 12 min.", "r²SCAN relaxation in a fixed cell (63 atoms, 18 k-points, spin-polarised, 16 steps): 2.8 h on 16 vCPUs (AMD EPYC).", "r²SCAN single point, 5 runs (spin-polarised): from 14 s (16 atoms, 72 k-points) to 29 min (63 atoms, 150 k-points) on 16 vCPUs (AMD EPYC), summing to 36 min.", "Together these used 58 vCPU-hours.", "Its runs, timed or not, include those on the perfect crystal, but not any shared ones behind its element's energy."]}}